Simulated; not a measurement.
{"formula": "ScFe2", "space_group": "Fd-3m", "property": "relaxed structure and formation energy", "method": {"name": "r²SCAN", "program": "dft", "known_error": "On magnetic metals in our tests, it missed measured formation enthalpies by 0.08 eV per atom and volumes by 2% on average."}, "notes": ["A learned potential took the relaxation's first steps, and DFT finished it. No distortion of lower symmetry was looked for, except any that an order of spins or orbitals brings, so the crystal may be unstable against one.", "The hull is built from a list of measured and predicted phases of these elements, in the same method. Most of those were relaxed by a learned potential and then loosely by DFT, which in a few left the potential's cell as it was.", "In our tests the cohesive energies of 22 transition metals missed by 0.4 eV per atom on average, and a compound carries its elements' errors in proportion.", "The states at the Fermi level are averaged over about 0.1 eV.", "r²SCAN puts the magnetic metals Cr, Fe and Co too low in energy beside many of their compounds, so one that has been made can seem unstable, most of all where that element is among its competing phases. In our tests, the formation energies of CoSb, Co₂P, Zr₂Co, HfCo₂, FeGe, FeSi and Cr₃Si lay about 0.1 to 0.2 eV per atom above measured ones, but those of Pt's alloys with Cr or Fe (CrPt₃, FePt, FePt₃ and Fe₃Pt) lay about as far below.", "r²SCAN can give a metal moments that are too large, or that the real one lacks, and can choose the wrong order."], "values": {"formation_energy_eV_per_atom": -0.164, "energy_above_hull_meV_per_atom": 0, "cohesive_energy_eV_per_atom": 4.62, "band_gap_eV": 0.0, "states_at_fermi_level_per_eV_per_atom": 0.63, "unenhanced_sommerfeld_coefficient_mJ_per_K2_per_mol_of_atoms": 1.48, "density_g_per_cm3": 5.96, "volume_Å3_per_atom": 14.54, "magnetic_order": "ferrimagnetic", "kind_of_order_is_decided_in_this_method": true, "net_moment_μB_per_formula_unit": 3.34, "dimensions_of_bonding": 3, "is_polar": false, "nearest_neighbours_Å": {"Fe–Fe": 2.49, "Sc–Fe": 2.92}, "neighbours": {"Sc": "12 Fe at 2.92 Å and 4 Sc at 3.05 Å", "Fe": "6 Fe at 2.49 Å and 6 Sc at 2.92 Å [icosahedron]"}, "lowest_mixture_of_other_formulas": [{"formula": "Sc6Fe23", "space_group": "Fm-3m", "share_of_atoms": 0.841, "formation_energy_eV_per_atom": -0.105, "structure_is_by_analogy": true}, {"formula": "Sc", "share_of_atoms": 0.159}], "energy_above_that_mixture_meV_per_atom": -76}, "measured": ["Measured at an unlisted temperature: a = 7.039 Å (Dopovidi Akademii Nauk Ukrains'koi RSR, Seriya A: Fiziko-Matematichni Ta Tekhnichni Nauki 40, 365, 1978; COD 1523284). The relaxed volume is the same.", "Measured on ScFe2 (P63/mmc): net moment 0.773 μB/atom (at 4 K, from magnetisation isotherms, on a powder).", "Measured on ScFe2 (P63/mmc): saturation moment per atom 0.7733 μB (powder, 4 K, magnetometry).", "Measured: volume 14.53 Å³/atom (diffraction)."], "structure": {"origin_choice": 2, "cell": {"a": 7.04}, "sites": [["Sc", "8a", 0.125, 0.125, 0.125], ["Fe", "16d", 0.5, 0.5, 0.5]], "relaxed_in": "r²SCAN", "before_relaxation": {"source": "a measured one from the Crystallography Open Database", "space_group": "Fd-3m", "origin_choice": 2, "cell": {"a": 7.039}, "sites": [["Sc", "8a", 0.125, 0.125, 0.125], ["Fe", "16d", 0.5, 0.5, 0.5]]}}, "notes_on_the_results": {"notes": ["The formation energy is relative to hcp Sc (ferromagnetic in r²SCAN, unlike the real metal; the moments lower it by about 40 meV per atom) and ferromagnetic bcc Fe.", "Another structure of this formula, one from the Materials Project in space group P6_3/mmc, lies 8 meV per atom above the crystal.", "The relaxed crystal is itself among the listed phases, one from the Materials Project, and the Materials Project or the COD lists a sample in its space group."]}, "run_times": {"relaxation_and_ground_state": ["r²SCAN single point, 9 runs: from 5 s (6 atoms, 8×8×8 k-mesh, light settings) to 36 s (12 atoms, 256 k-points, spin-polarised, light settings) on 4 vCPUs, summing to 2.7 min.", "r²SCAN single point (12 atoms, 500 k-points, spin-polarised): 31 s on 16 vCPUs (Intel Xeon).", "r²SCAN relaxation (6 atoms, 8×8×8 k-mesh, spin-polarised, 7 steps): 35 s on 4 vCPUs (AMD EPYC).", "r²SCAN relaxation, 2 runs (12 atoms, spin-polarised): 63 s (216 k-points, 10 steps) and 3.5 min (256 k-points, 6 steps) on 16 vCPUs.", "r²SCAN single point with band energies (6 atoms, 1,024 k-points, bands at 96 k-points, spin-polarised): 34 s on 4 vCPUs (Intel Xeon).", "Together these used 97 vCPU-minutes."]}}